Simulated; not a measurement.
{"material": "amorphous SiO₂/largely crystalline HfO₂ with an oxide layer of 50% Dy and 50% P", "family": "dipole layers between amorphous silica and largely crystalline hafnia", "design": {"dopant": "Dy", "codopant": "P", "share": 50}, "added_cations_1e14_per_cm2": {"Dy": 3.63, "P": 3.63}, "method": "Learned potentials made this structure. NEP89 quenched the two films, and PET-MAD relaxed them, and then, with every mass set to 25 u, melted the middle of the stack at 5000 K, held it at 3200 K for 4.5 ps, cooled it to 1400 K in 9 ps and then to 100 K, and relaxed it. r²SCAN in our DFT code at 500 eV (PAW, Γ point, dipole correction) then relaxed it for up to 12 steps, towards 0.12 eV/Å. Atoms tagged 0 stayed where the potentials put them, and those tagged 2 moved as one body. The undoped stacks' and crystalline oxides' values were calculated beforehand in our DFT code, with the same PAW files. A threshold shift is the vacuum step of a blank, which is the same stack with a layer of HfO₂, less this stack's. The learned potential is poor for open 4f shells, so it melted Y in place of Dy, and only the DFT relaxation tells the two apart. There Dy is trivalent, with its 4f electrons held in the core, so their levels are left out of the gap. In trials with P alone, no chain of bonds joined the silica to the hafnia in 3 of 16 cells. The shift of such a cell is that of two separate faces with the oxide between them, and not of a bonded gate stack.", "check_against_measurements": "This method missed its check: for six elements, differences between mean shifts were 0.32 V off, where 0.25 was allowed and predicting no change gives 0.44. That supports a large change's direction, and not its size. The other quantities are unchecked. Measured with Dy alone, in other stacks: about −0.25 V from a 1 nm cap, of which an unknown share reached the interface (Van Elshocht et al., Journal of Vacuum Science and Technology B 27, 209, 2009). No measured shift was compared for P.", "limits": "There is no silicon channel, gate metal or fixed charge, and the layer was put at the interface by hand. The potentials have no explicit long-range electrostatics. PET-MAD's energies favour large dipoles more than r²SCAN's do, so it probably exaggerates differences between layers. The slab's free faces can set its gap. The melt's height is fixed by an assumed volume for each oxide, which the added thickness mostly repeats.", "note": "This is one small glass. Its step scatters from glass to glass by 0.6 to 1.2 V, depending on the layer, so only the mean of many is a prediction. A state's shares are as our DFT code divides it among the atoms, and another division would give other shares.", "caution": "Some of these results are doubtful; see the notes after them.", "zero_of_the_shifts": "The blank only adds HfO₂ to HfO₂, which should shift nothing, yet its vacuum step lies 0.26 ± 0.05 V from that of the stack with no layer, for an unknown cause. So the zero of these shifts is unsure by about that much, and those from the blank were mostly more negative than the measured ones. This layer's mean shift is negative from the blank and positive from the stack with no layer, so the calculation doesn't show which way it moves a threshold.", "threshold_shift_of_all_cells_V": {"mean": -0.204, "standard_error": 0.08, "cells": 128, "mean_from_the_stack_with_no_layer": 0.061}, "r2SCAN": {"vacuum_step_hafnia_less_silica_eV": -1.794, "slab_gap_eV": 4.169, "highest_filled_state_shares": {"O": 0.94, "Si": 0.04, "Hf": 0.0, "Dy": 0.01, "P": 0.0}, "lowest_empty_state_shares": {"O": 0.4, "Si": 0.0, "Hf": 0.59, "Dy": 0.0, "P": 0.0}, "threshold_shift_V": -0.046, "largest_force_left_eV_per_angstrom": 0.119, "dopants": {"Dy": {"effective_coordination_number": 5.72, "oxygen_bond_angstrom": 2.305, "share_of_its_oxygens_on_Si": 0.23, "share_of_its_oxygens_on_Hf": 0.41}, "P": {"effective_coordination_number": 3.89, "oxygen_bond_angstrom": 1.544, "share_of_its_oxygens_on_Si": 0.07, "share_of_its_oxygens_on_Hf": 0.33}}, "Si_O_Si_bridges": 46, "oxygens_on_one_Si": 4, "O_O_bonds": 0}, "structure_from_the_learned_potentials": {"cell_angstrom": [10.5, 10.5, 30.0], "elements": "O Si O Si O O Si Si O Si O Si O O O O Si O O O O Si Si O O O Si O O O O O Si O O O O Si O O O O Si O O Si Si Si O O O Si O O Si O O O O O O Si Si O O O O O Si Si Si Si O Hf O O Hf O O O Hf Hf O O O Hf O Hf O Hf O O Hf O O O O Hf O O O O O Hf Hf O O Hf Hf O O Hf Hf O Hf O O Hf O O O O O O O O Hf O Hf O Hf O O O O O O Hf O O O Hf Hf Hf O O O O O O O Dy P O P O Dy O Dy Dy O O O P O O O P", "tags": "001110000111110001010111100110010101011101101011111100110110000000000011112222222112121111212222121111112121222222222121111222211122121211112111111111111111111111111111", "positions_angstrom": [[10.264, 2.8, 5.475], [2.263, 7.018, 7.019], [4.285, 5.481, 12.685], [6.63, 1.395, 12.239], [4.276, 7.117, 10.73], [3.798, 2.827, 8.264], [10.419, 5.594, 7.515], [8.931, 3.667, 5.984], [3.517, 6.931, 6.016], [5.111, 6.756, 12.105], [4.152, 1.102, 10.013], [3.493, 2.556, 9.816], [8.26, 4.279, 11.635], [5.169, 9.489, 10.9], [2.628, 7.058, 8.6], [5.298, 7.05, 7.84], [6.586, 6.3, 8.432], [8.177, 1.823, 12.444], [7.691, 7.498, 8.497], [8.878, 6.578, 10.649], [1.378, 5.684, 6.836], [1.147, 1.676, 11.625], [5.081, 9.544, 12.536], [9.049, 2.456, 9.913], [0.584, 0.273, 11.009], [4.754, 1.205, 6.323], [3.985, 2.627, 6.66], [6.622, 1.09, 10.6], [3.911, 9.764, 17.364], [5.816, 10.239, 8.293], [1.142, 0.468, 6.105], [5.081, 8.031, 13.084], [9.658, 3.0, 8.545], [3.686, 10.072, 13.162], [2.437, 2.69, 6.111], [2.634, 3.692, 12.833], [10.167, 6.987, 8.291], [7.637, 5.644, 11.088], [4.0, 3.902, 10.56], [6.321, 10.466, 12.999], [7.506, 3.908, 5.197], [1.77, 8.412, 10.595], [5.487, 0.206, 9.861], [3.308, 9.922, 7.415], [0.005, 2.757, 12.009], [5.055, 7.336, 6.253], [0.676, 9.509, 10.02], [9.081, 7.528, 9.356], [6.598, 5.519, 9.842], [5.597, 2.471, 12.796], [9.656, 8.913, 9.926], [3.143, 4.682, 11.724], [1.452, 8.335, 6.511], [1.031, 9.946, 8.511], [2.707, 7.121, 10.214], [2.002, 2.333, 10.41], [5.306, 8.948, 6.029], [2.164, 5.778, 10.99], [6.68, 6.36, 12.164], [5.923, 6.235, 5.387], [10.247, 4.506, 8.697], [1.723, 9.815, 7.09], [6.281, 4.722, 5.958], [6.855, 5.044, 7.448], [4.933, 3.802, 6.03], [8.547, 2.899, 7.366], [9.44, 5.187, 6.293], [0.447, 2.175, 7.96], [0.943, 2.064, 6.39], [4.836, 10.209, 6.988], [2.771, 0.534, 14.049], [8.99, 2.844, 11.497], [2.474, 5.203, 19.284], [0.644, 9.253, 19.373], [0.638, 6.377, 24.739], [0.633, 8.819, 24.801], [9.388, 2.431, 24.378], [2.384, 6.426, 22.781], [4.134, 6.376, 24.738], [2.385, 1.179, 22.797], [2.384, 7.672, 24.37], [4.085, 3.878, 19.603], [1.811, 10.063, 15.086], [9.384, 9.151, 22.988], [8.538, 4.594, 15.487], [5.887, 2.431, 24.378], [7.717, 0.028, 21.075], [5.798, 1.266, 20.599], [9.424, 0.049, 19.077], [2.426, 6.672, 20.651], [5.882, 6.43, 22.78], [4.119, 2.573, 21.116], [0.637, 5.014, 23.263], [2.385, 3.897, 22.981], [7.636, 8.819, 24.803], [0.636, 3.576, 24.797], [9.528, 2.767, 18.935], [9.385, 7.675, 24.371], [9.436, 5.278, 19.235], [7.491, 7.763, 20.575], [9.496, 8.042, 19.092], [5.891, 4.857, 19.332], [4.11, 0.022, 21.098], [9.412, 6.702, 20.655], [4.135, 10.266, 23.279], [0.583, 0.024, 21.082], [9.388, 6.427, 22.784], [0.691, 4.026, 19.494], [7.636, 10.267, 23.281], [5.887, 3.902, 22.984], [7.636, 1.134, 24.756], [2.386, 2.429, 24.379], [0.635, 10.266, 23.279], [9.389, 3.897, 22.979], [7.639, 5.013, 23.26], [0.639, 1.132, 24.755], [4.133, 8.817, 24.799], [9.382, 1.392, 20.607], [4.136, 1.131, 24.754], [7.514, 2.493, 20.571], [4.146, 5.279, 21.171], [0.643, 5.322, 21.121], [1.023, 3.829, 15.133], [5.886, 9.155, 22.991], [7.639, 3.576, 24.793], [5.886, 1.183, 22.797], [5.884, 7.673, 24.37], [4.183, 7.778, 20.789], [7.814, 9.272, 19.268], [9.9, 0.548, 15.612], [4.135, 5.013, 23.262], [2.384, 9.152, 22.988], [7.673, 5.3, 21.114], [9.386, 1.178, 22.798], [2.382, 7.972, 18.856], [7.634, 6.379, 24.734], [2.382, 0.05, 19.251], [2.347, 1.414, 20.747], [0.729, 7.833, 20.857], [5.07, 2.19, 18.817], [4.135, 3.574, 24.795], [7.815, 4.05, 19.363], [4.07, 9.278, 19.362], [5.856, 6.479, 20.639], [1.767, 1.24, 13.048], [2.404, 2.699, 19.107], [1.282, 1.33, 16.87], [0.612, 2.56, 20.939], [3.622, 1.488, 15.024], [7.052, 6.072, 17.025], [2.095, 6.003, 16.088], [9.889, 2.887, 16.282], [0.711, 0.076, 16.179], [5.034, 7.414, 16.217], [1.826, 4.507, 16.248], [3.169, 3.764, 16.502], [2.83, 8.052, 16.598], [7.427, 3.622, 17.375], [3.464, 1.475, 17.337], [4.344, 3.488, 14.176], [0.758, 9.343, 17.112], [5.433, 7.36, 18.655], [7.156, 8.51, 17.376], [7.217, 4.655, 16.223], [5.973, 4.414, 15.426], [0.796, 4.253, 17.429], [5.933, 10.156, 19.295], [6.131, 7.385, 17.243]]}, "structure_after_r2SCAN": {"cell_angstrom": [10.5, 10.5, 30.0], "elements": "O Si O Si O O Si Si O Si O Si O O O O Si O O O O Si Si O O O Si O O O O O Si O O O O Si O O O O Si O O Si Si Si O O O Si O O Si O O O O O O Si Si O O O O O Si Si Si Si O Hf O O Hf O O O Hf Hf O O O Hf O Hf O Hf O O Hf O O O O Hf O O O O O Hf Hf O O Hf Hf O O Hf Hf O Hf O O Hf O O O O O O O O Hf O Hf O Hf O O O O O O Hf O O O Hf Hf Hf O O O O O O O Dy P O P O Dy O Dy Dy O O O P O O O P", "tags": "001110000111110001010111100110010101011101101011111100110110000000000011112222222112121111212222121111112121222222222121111222211122121211112111111111111111111111111111", "positions_angstrom": [[10.264, 2.8, 5.475], [2.263, 7.018, 7.019], [4.281, 5.492, 12.649], [6.619, 1.398, 12.218], [4.268, 7.142, 10.719], [3.798, 2.827, 8.264], [10.419, 5.594, 7.515], [8.931, 3.667, 5.984], [3.517, 6.931, 6.016], [5.111, 6.766, 12.084], [4.133, 1.096, 10.02], [3.484, 2.556, 9.806], [8.228, 4.27, 11.63], [5.195, 9.484, 10.871], [2.628, 7.058, 8.6], [5.298, 7.05, 7.84], [6.586, 6.3, 8.432], [8.168, 1.82, 12.438], [7.691, 7.498, 8.497], [8.876, 6.563, 10.635], [1.378, 5.684, 6.836], [1.118, 1.702, 11.565], [5.09, 9.54, 12.501], [9.03, 2.454, 9.903], [0.551, 0.293, 10.98], [4.754, 1.205, 6.323], [3.985, 2.627, 6.66], [6.61, 1.108, 10.583], [3.9, 9.768, 17.166], [5.816, 10.239, 8.293], [1.142, 0.468, 6.105], [5.082, 8.037, 13.069], [9.658, 3.0, 8.545], [3.667, 10.052, 13.074], [2.437, 2.69, 6.111], [2.6, 3.739, 12.805], [10.167, 6.987, 8.291], [7.63, 5.644, 11.081], [3.99, 3.903, 10.55], [6.315, 10.47, 12.983], [7.506, 3.908, 5.197], [1.765, 8.433, 10.595], [5.48, 0.218, 9.848], [3.308, 9.922, 7.415], [-0.012, 2.78, 11.979], [5.055, 7.336, 6.253], [0.661, 9.515, 10.014], [9.08, 7.525, 9.353], [6.588, 5.518, 9.839], [5.578, 2.467, 12.762], [9.648, 8.909, 9.929], [3.129, 4.706, 11.69], [1.452, 8.335, 6.511], [1.031, 9.946, 8.511], [2.7, 7.145, 10.207], [1.976, 2.357, 10.361], [5.306, 8.948, 6.029], [2.152, 5.802, 10.968], [6.681, 6.384, 12.147], [5.923, 6.235, 5.387], [10.247, 4.506, 8.697], [1.723, 9.815, 7.09], [6.281, 4.722, 5.958], [6.855, 5.044, 7.448], [4.933, 3.802, 6.03], [8.547, 2.899, 7.366], [9.44, 5.187, 6.293], [0.447, 2.175, 7.96], [0.943, 2.064, 6.39], [4.836, 10.209, 6.988], [2.772, 0.538, 13.941], [8.967, 2.846, 11.482], [2.468, 5.228, 19.07], [0.631, 9.277, 19.156], [0.632, 6.403, 24.52], [0.627, 8.844, 24.581], [9.381, 2.456, 24.159], [2.378, 6.452, 22.561], [4.127, 6.402, 24.518], [2.379, 1.204, 22.577], [2.378, 7.698, 24.15], [4.077, 3.902, 19.39], [1.78, 10.092, 14.956], [9.378, 9.177, 22.768], [8.517, 4.664, 15.236], [5.881, 2.456, 24.159], [7.718, 0.038, 20.865], [5.783, 1.292, 20.382], [9.404, 0.077, 18.86], [2.421, 6.695, 20.43], [5.875, 6.456, 22.56], [4.114, 2.603, 20.907], [0.631, 5.039, 23.043], [2.379, 3.922, 22.762], [7.63, 8.845, 24.583], [0.629, 3.601, 24.578], [9.518, 2.79, 18.73], [9.378, 7.7, 24.152], [9.43, 5.304, 19.029], [7.484, 7.778, 20.363], [9.484, 8.073, 18.893], [5.888, 4.873, 19.114], [4.091, 0.046, 20.883], [9.407, 6.726, 20.438], [4.129, 10.291, 23.059], [0.578, 0.043, 20.86], [9.382, 6.452, 22.564], [0.686, 4.044, 19.299], [7.63, 10.292, 23.062], [5.88, 3.927, 22.764], [7.63, 1.159, 24.536], [2.379, 2.454, 24.159], [0.629, 10.291, 23.06], [9.383, 3.922, 22.76], [7.632, 5.039, 23.041], [0.632, 1.157, 24.536], [4.127, 8.843, 24.58], [9.369, 1.41, 20.389], [4.13, 1.157, 24.535], [7.5, 2.505, 20.35], [4.141, 5.3, 20.951], [0.641, 5.347, 20.911], [0.913, 3.853, 14.971], [5.88, 9.181, 22.772], [7.632, 3.601, 24.574], [5.88, 1.208, 22.577], [5.878, 7.699, 24.15], [4.175, 7.796, 20.581], [7.8, 9.294, 19.06], [9.859, 0.602, 15.441], [4.129, 5.038, 23.042], [2.378, 9.177, 22.768], [7.668, 5.314, 20.898], [9.38, 1.203, 22.578], [2.381, 7.991, 18.632], [7.627, 6.404, 24.514], [2.38, 0.083, 19.027], [2.336, 1.436, 20.534], [0.731, 7.854, 20.632], [5.052, 2.202, 18.61], [4.128, 3.6, 24.575], [7.813, 4.074, 19.162], [4.067, 9.292, 19.151], [5.849, 6.501, 20.422], [1.786, 1.283, 12.965], [2.391, 2.727, 18.911], [1.232, 1.366, 16.721], [0.597, 2.578, 20.738], [3.63, 1.477, 14.918], [7.057, 6.136, 16.82], [2.035, 6.022, 15.9], [9.797, 2.934, 16.151], [0.661, 0.124, 16.018], [4.991, 7.44, 16.044], [1.756, 4.53, 16.051], [3.094, 3.777, 16.295], [2.776, 8.088, 16.373], [7.501, 3.689, 17.156], [3.422, 1.463, 17.175], [4.31, 3.504, 14.113], [0.704, 9.381, 16.941], [5.445, 7.393, 18.463], [7.126, 8.571, 17.158], [7.225, 4.73, 16.012], [5.945, 4.465, 15.294], [0.754, 4.278, 17.251], [5.921, 10.178, 19.101], [6.117, 7.434, 17.037]]}, "notes_on_the_results": {"known_limit": "Where our DFT code holds a lanthanide's 4f shell in the core, it uses pslibrary's PAW files with an added f projector. That projector was set by agreement with VASP, so a repeat in VASP isn't wholly independent. "}, "run_times": ["melt and quench of 2 cells with the learned potential PET-MAD, 64 runs (168 atoms): 2,572 to 6,268 s each on 4 vCPUs (AMD EPYC, Intel Xeon).", "r²SCAN relaxation in our DFT code, 128 runs (168 atoms): 143 to 1,090 s each on 16 vCPUs (AMD EPYC, Intel Xeon).", "HSE06 single point in our DFT code, 4 runs (168 atoms): 658 to 1,428 s each on 16 vCPUs (AMD EPYC, Intel Xeon)."]}